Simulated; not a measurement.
{"formula": "Nb2NiB2", "space_group": "Cmmm", "property": "electric field gradients and quadrupole couplings", "method": {"name": "r²SCAN", "program": "our DFT code", "known_error": "In our tests on 74 crystals, none a known magnet or with a U, 83 quadrupole couplings lay typically 10% from the measured ones, but small ones can be far off, and in four salts with nearly degenerate d orbitals Fe's Mössbauer splittings were mostly 1.6 to 3 times too large."}, "notes": ["The gradients are for atoms at rest. Vzz is the tensor's principal value of largest size. A coupling is the size of eQVzz/h, for the isotope's tabulated quadrupole moment Q (Stone, IAEA, INDC(NDS)-0833, 2021).", "The gradient at Ni is less sure than the known error says. In our repeats of gradients over 0.3 × 10²¹ V/m² that passed our other checks, our DFT code's and VASP's sizes differed by over a quarter at 17 of 48 sites of Ni and 12 of 44 of Ir, against 4% of all others.", "The gradients are those of the magnetic state, whose order, uneven filling of the orbitals or slight distortion can give a site a gradient or an asymmetry that the structure's symmetry forbids. Where it makes a site's atoms differ, the largest is given. An NQR line leaves out the hyperfine field of that order, which would split it."], "caution": "Some of these results are doubtful; see the notes after them.", "values": {"sites": {"Nb": {"Vzz_1e21_V_per_m2": -2.74, "asymmetry": 0.16, "isotope": "93Nb", "quadrupole_coupling_size_MHz": 21.2, "highest_NQR_line_MHz": 3.53}, "Ni": {"Vzz_1e21_V_per_m2": -3.54, "asymmetry": 0.4, "isotope": "61Ni", "quadrupole_coupling_size_MHz": 13.9, "highest_NQR_line_MHz": 7.11}, "B": {"Vzz_1e21_V_per_m2": 0.13, "asymmetry": 0.67, "Vzz_axis": "along b", "isotope": "11B", "quadrupole_coupling_size_MHz": 0.13, "highest_NQR_line_MHz": 0.07}}}, "structure": {"cell": {"a": 3.06, "b": 11.131, "c": 3.311}, "sites": [["Nb", "4i", 0, 0.1351, 0], ["Ni", "2c", 0.5, 0, 0.5], ["B", "4j", 0, 0.2924, 0.5]], "relaxed_in": "r²SCAN", "starting_structure": "a calculated one from the Open Quantum Materials Database"}, "ground_state": {"method": "r²SCAN", "program": "our DFT code", "energy_above_hull_meV_per_atom": 77, "magnetic_order": "antiferromagnetic", "kind_of_order_is_decided_in_this_method": false}, "notes_on_the_results": {"notes": ["By Löwdin's projections, B's p orbital along the axis of Vzz holds 0.92 electrons, and the two across it 0.88 each on average. These counts move charge from anions to cations, so they compare only between sites with like neighbours, and to about 0.03 electron. In our tests an imbalance of under 0.2 electron followed the gradient poorly.", "At Nb and Ni, a coarser mesh of k-points may change the gradient by up to a quarter, or by 0.04 × 10²¹ V/m² where it is small.", "The remaining notes are on the crystal's structure and ground state.", "The magnetic order is undecided, since the lowest states are too close to rank with confidence. Only some starts reach its moments, and DFT often gives such a metal moments that the real one lacks, so this one's may not be real."]}, "run_times": {"this_property": ["Our DFT code, r²SCAN single point with electric field gradients, 2 runs (10 atoms, spin-polarised): 69 s (1,764 k-points) and 99 s (3,888 k-points) on 16 vCPUs (AMD EPYC).", "Our DFT code, r²SCAN single point (10 atoms, 864 k-points, spin-polarised): 34 s on 16 vCPUs (AMD EPYC).", "Together these used 54 vCPU-minutes."]}}